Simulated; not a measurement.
{"formula": "KIrF6", "space_group": "R-3", "property": "surface energy and band edges", "of": {"face": "(0 1 -1 2)", "termination": "F, with F at 0.97 Å beneath it as cut"}, "method": {"name": "r²SCAN on a slab, with HSE06 for the band edges that are marked so", "program": "dft", "known_error": "Magnets with a gap are untested, and on ten faces of other crystals ionisation energies were on average 0.8 eV too low in r²SCAN and 0.4 eV off in HSE06, and up to 1.7 and 1.1 too low."}, "notes": ["The slab was started in the crystal's magnetic order, and no other was tried at the face.", "The band edges are the crystal's own, and leave out the face's states in the gap.", "The moments are sizes, for each element's outermost atoms, however deep those lie. Each is within a sphere whose radius is about 0.4 of its atom's shortest bond, so a change in that bond at the face changes the value by that alone.", "The cut isn't flat, but goes round some atoms.", "The cut breaks 21.9 K–F (2.83 to 3.02 Å) bonds per nm², for the two new faces together.", "The slab's atoms weren't shaken in DFT, so any distortion that orders the orbitals at the face may have been missed. In our tests with a U on six faces whose ions have a choice of orbitals, shaking lowered two surface energies, by 12 and 23%.", "The slab is bare and stoichiometric. A learned potential (PET-OMat) chose its cut and starting positions, from which r²SCAN relaxed it, with its middle held. A reconstruction may have been missed.", "The values leave out spin–orbit coupling.", "The remaining notes are on the crystal's structure and ground state.", "The magnetic orders were compared without spin–orbit coupling, which is strong on Ir, and can change which is lowest.", "r²SCAN can choose the wrong magnetic order, or give one to a crystal that really has none."], "caution": "The crystal's structure or ground state is in some doubt; see the notes after the results.", "structure": {"cell": {"a": 7.437, "c": 7.307}, "sites": [["K", "3a", 0, 0, 0], ["Ir", "3b", 0, 0, 0.5], ["F", "18f", 0.0632, 0.2295, 0.6524]], "relaxed_in": "r²SCAN", "starting_structure": "a calculated one from the Materials Cloud three-dimensional crystals database, as copied in the data set Massive Atomic Diversity", "slab": {"atoms": 48, "thickness_A": 19.2, "surface_cell": {"a": 4.87, "b": 7.5, "gamma": 90.3}}}, "values": {"surface_energy_J_per_m2": 0.16, "ionisation_energy_eV": 7.28, "electron_affinity_eV": 6.8, "ionisation_energy_hse06_eV": 8.61, "electron_affinity_hse06_eV": 6.62, "gap_at_face_eV": 0.16, "filled_surface_states_above_valence_top_eV": 0.32, "tensile_surface_stress_averaged_over_directions_N_per_m": 0.2, "outer_atoms_move_out_from_slab_middle_A": {"F": -0.06}, "moment_within_spheres_of_topmost_atoms_μB": {"Ir": 0.88}, "their_moment_within_spheres_in_the_crystal_μB": {"Ir": 0.9}}, "ground_state": {"method": "r²SCAN", "program": "dft", "energy_above_hull_meV_per_atom": 0, "magnetic_order": "antiferromagnetic"}, "notes_on_the_results": {"notes": ["The remaining notes are on the crystal's structure and ground state.", "In its magnetic order, a distortion strains the crystal by up to 1.6% and shifts atoms by up to 0.04 Å, which is averaged out in the structure that is given.", "Without a U, the gap in r²SCAN of a compound with moments on an open d shell can be several times too narrow.", "By the formula's charges, its Ir has four 5d electrons, and in an octahedron spin–orbit coupling usually leaves such an ion with no moment (J = 0). So the real crystal may well have no moments on Ir, and no order of them. In our tests K₂OsBr₆ and Ba₂YIrO₆ kept their moments even with the coupling, though both are really non-magnetic (Warzanowski et al., doi:10.1103/PhysRevB.108.125120, 2023; and Hammerath et al., arXiv:1707.06027, 2017)."]}, "run_times": {"this_property": ["The learned potential PET-OMat, first guess at the structure, which DFT may not use (16 atoms): 12 s on 4 vCPUs (AMD EPYC).", "The learned potential PET-OMat, screening and relaxations of candidate slabs, 3 runs (at most 96 atoms): from 87 s (1 face) to 8.6 min (14 faces) on 16 vCPUs (AMD EPYC), summing to 12 min.", "r²SCAN relaxation in a fixed cell, 6 runs (spin-polarised, cell with vacuum): from 1.9 min (32 atoms, 20 k-points, 8 steps) to 9.0 min (96 atoms, 8 k-points, 12 steps) on 16 vCPUs (AMD EPYC), summing to 24 min.", "r²SCAN single point, 12 runs (spin-polarised): from 13 s (16 atoms, 150 k-points) to 5.8 min (96 atoms, 15 k-points, cell with vacuum) on 16 vCPUs (AMD EPYC), summing to 20 min.", "r²SCAN single point with band energies, 4 runs (spin-polarised): from 11 s (16 atoms, 90 k-points, bands at 1 k-point) to 7.2 min (96 atoms, 15 k-points, bands at 17 k-points, cell with vacuum) on 16 vCPUs (AMD EPYC), summing to 15 min.", "r²SCAN single point with band energies (16 atoms, 36 k-points, bands at 1 k-point, spin-polarised): 8 s on 4 vCPUs (AMD EPYC).", "HSE06 single point with band energies (16 atoms, 36 k-points, bands at 3 k-points, spin-polarised): 34 s on 16 vCPUs (AMD EPYC).", "HSE06 single point, 3 runs (spin-polarised, cell with vacuum): from 3.0 min (32 atoms, 12 k-points) to 8.6 min (64 atoms, 6 k-points) on 16 vCPUs (AMD EPYC), summing to 15 min.", "Together these used 23 vCPU-hours.", "These runs were for 3 cuts of its faces together."]}}